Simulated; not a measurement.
{"formula": "Ba2LaFe2O7", "space_group": "I4/mmm", "property": "magnetic moments under pressure", "method": {"name": "r²SCAN+U (U = 2.5 eV on Fe), from cells of slightly less and more volume with the shape and atoms relaxed, at 0 K", "program": "dft", "known_error": "In our tests of r²SCAN on three strongly magnetic metals, the net moment's fall with pressure was within 12% of the measured one in two of them, but three times too small in YFe₂, and in 29 crystals whose d ln m/d ln V was 1 or more, another meta-GGA found no magnetic order in half, and typically differed by a factor of two in the rest."}, "notes": ["The remaining notes are on the crystal's structure and ground state.", "r²SCAN+U can choose the wrong magnetic order, or give one to a crystal that really has none."], "caution": "The crystal's structure or ground state is in some doubt; see the notes after the results.", "structure": {"cell": {"a": 3.963, "c": 20.947}, "sites": [["Ba", "4e", 0, 0, 0.1818], ["La", "2a", 0, 0, 0], ["Fe", "4e", 0, 0, 0.4062], ["O", "2b", 0, 0, 0.5], ["O", "4e", 0, 0, 0.3131], ["O", "8g", 0, 0.5, 0.0862]], "relaxed_in": "r²SCAN+U (U = 2.5 eV on Fe)", "starting_structure": "a guess, made by putting other elements into another crystal's structure, and relaxing or resizing it with learned potentials"}, "values": {"log_moment_slope_with_log_volume": 0.06, "hydrostatic_bulk_modulus_GPa": 131}, "ground_state": {"method": "r²SCAN+U", "program": "dft", "energy_above_hull_meV_per_atom": 10, "magnetic_order": "ferromagnetic", "kind_of_order_is_decided_in_this_method": false}, "notes_on_the_results": {"notes": ["With 2% less and more volume (steps of 0.02 in ln V), and the shape and atoms relaxed, in the same magnetic order, the pressure changes by +2.79 and −2.46 GPa, which is a bulk modulus of 131 GPa. Each 1% of volume changes a by 0.31% and c by 0.39%.", "The integral of the spin density's size, which is 0.76 μB per atom, changes by −0.12% when squeezed and by +0.12% when stretched, so d ln m/d ln V is 0.06. The net moment doesn't change.", "The remaining notes are on the crystal's structure and ground state.", "The magnetic order is undecided, since the lowest states are too close to rank with confidence.", "The crystal comes out as a metal with its U, which suits insulators: a U favours moments, and an order of charges or orbitals that would open a gap can be missed."]}, "run_times": {"this_property": ["r²SCAN+U relaxation in a fixed cell, 5 runs (12 atoms, 675 k-points, spin-polarised): from 17 s (4 steps) to 31 s (5 steps) on 16 vCPUs (AMD EPYC), summing to 2.1 min."]}}